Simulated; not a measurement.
{"formula": "ScHfCoNi", "space_group": "F-43m", "property": "magnetic ground state among collinear orders", "method": {"name": "r²SCAN", "program": "dft", "known_error": "On metals of V to Ni other than oxides and halides in our tests, it told rightly whether a magnet has a net moment or is an antiferromagnet in 82 of 96, made strong magnets' net moments 14% too large on average, and gave moments to 13 of 22 that have no magnetic order. Its competing phases and elements may have used any of our builds. Put on one zero, their energies agreed within 0.13 meV per atom in nine of ten, but about one magnetic run in fifty ended in another state."}, "notes": ["The moments are spins alone, and a site's is that within a sphere whose radius is about 0.4 of its atom's shortest bond.", "The values with spin–orbit coupling rest on a further run, with no atom moved and the spins started along c. All the others leave it out.", "r²SCAN puts the magnetic metals Cr, Fe and Co too low in energy beside many of their compounds, so one that has been made can seem unstable, most of all where that element is among its competing phases.", "Plain r²SCAN's moments in the antiferromagnetic metals that we tested were about right where the measured ones are large, but 1 to 2 μB too high where those are about 2 μB or less. Plain r²SCAN also gives moments, small or large, to many metals that have no magnetic order."], "caution": "Some of these results are doubtful; see the notes after them.", "structure": {"cell": {"a": 6.321}, "sites": [["Sc", "4a", 0, 0, 0], ["Hf", "4b", 0.5, 0.5, 0.5], ["Co", "4c", 0.25, 0.25, 0.25], ["Ni", "4d", 0.75, 0.75, 0.75]], "relaxed_in": "r²SCAN", "starting_structure": "a calculated one from the Alexandria database"}, "values": {"magnetic_order": "antiferromagnetic", "kind_of_order_is_decided_in_this_method": false, "net_moment_μB_per_formula_unit": 0.0, "site_moments_μB": {"Sc": [0.1, -0.1, 0.0], "Hf": [0.09, -0.09, 0.0], "Co": [1.4, -1.4], "Ni": [0.49, -0.49]}, "with_spin_orbit": {"sizes_of_spin_moments_μB": {"Co": 1.41, "Ni": 0.53}}, "without_it_on_the_same_k_points": {"sizes_of_spin_moments_μB": {"Co": 1.41, "Ni": 0.53}}, "list_of_orders": [{"order": "parallel spins (0.6 μB on Ni)", "energy_meV_per_magnetic_atom": 0}, {"order": "the ground state's order (spins opposed in 1/6 of the Co–Ni pairs at 3.16 Å and 1/3 of the Co–Co pairs at 4.47 Å)", "energy_meV_per_magnetic_atom": 6.5}, {"order": "spins opposed in 2/3 of the Co–Co pairs at 4.47 Å (0.1 μB on Ni)", "energy_meV_per_magnetic_atom": 49}]}, "ground_state": {"method": "r²SCAN", "program": "dft", "energy_above_hull_meV_per_atom": 66}, "notes_on_the_results": {"notes": ["By their coarse meshes of k-points, the list's energies can be several meV off.", "The magnetic order is undecided, since the lowest states are too close to rank with confidence. One of them has a net moment of 1.5 μB per formula unit, and the values are for another. Spins are opposed in 1/3 of the Co–Co pairs at 4.47 Å and in 1/3 at 6.32 Å. The spins form (100) layers 3.2 Å apart, two up and two down.", "This is the lowest state found from eight collinear starts. The list's distances and energies, per Co, are from rougher runs with fewer k-points, on the structure relaxed from parallel spins. With the two compared states relaxed and with the full k-points, this state lies 3.9 meV per Co below parallel spins. The list leaves out further states, from +50 up.", "In its magnetic order, a distortion strains the crystal by up to 1.6%, which is averaged out in the structure that is given."]}}